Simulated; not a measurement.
{"formula": "Ca2MgAg3", "space_group": "P-3m1", "property": "electric field gradients and quadrupole couplings", "method": {"name": "r²SCAN", "program": "dft", "known_error": "In our tests on 74 crystals, 83 quadrupole couplings of various elements lay typically 10% from the measured ones, and within 25% four times in five, though small ones can be far off."}, "notes": ["The gradients are for atoms at rest. Vzz is the tensor's principal value of largest size. A coupling is the size of eQVzz/h, for the isotope's tabulated quadrupole moment Q (Stone, IAEA, INDC(NDS)-0833, 2021). A site's number counts its element's sites in the structure's order."], "caution": "Some of these results are doubtful; see the notes after them.", "structure": {"cell": {"a": 5.071, "c": 12.297}, "sites": [["Ca", "1a", 0, 0, 0], ["Ca", "1b", 0, 0, 0.5], ["Ca", "2d", "1/3", "2/3", 0.1789], ["Mg", "2d", "1/3", "2/3", 0.6641], ["Ag", "2c", 0, 0, 0.2563], ["Ag", "2d", "1/3", "2/3", 0.4268], ["Ag", "2d", "1/3", "2/3", 0.9047]], "relaxed_in": "r²SCAN", "starting_structure": "a calculated one from the Alexandria database"}, "values": {"sites": {"Ca1": {"Vzz_1e21_V_per_m2": -0.03}, "Ca2": {"Vzz_1e21_V_per_m2": 1.02, "asymmetry": 0.0, "isotope": "43Ca", "quadrupole_coupling_size_MHz": 1.0, "highest_NQR_line_MHz": 0.215}, "Ca3": {"Vzz_1e21_V_per_m2": 0.46, "asymmetry": 0.0, "isotope": "43Ca", "quadrupole_coupling_size_MHz": 0.458, "highest_NQR_line_MHz": 0.098}, "Mg": {"Vzz_1e21_V_per_m2": -0.19, "asymmetry": 0.0, "Vzz_axis": "along c (towards a neighbouring Ag)", "isotope": "25Mg", "quadrupole_coupling_size_MHz": 0.899, "highest_NQR_line_MHz": 0.27}, "Ag1": {"Vzz_1e21_V_per_m2": 4.43, "asymmetry": 0.0}, "Ag2": {"Vzz_1e21_V_per_m2": 1.7, "asymmetry": 0.0}, "Ag3": {"Vzz_1e21_V_per_m2": -4.91, "asymmetry": 0.0}}}, "ground_state": {"method": "r²SCAN", "program": "dft", "energy_above_hull_meV_per_atom": 40, "magnetic_order": "none"}, "notes_on_the_results": {"notes": ["At Mg, a coarser mesh of k-points changes the gradient by 18%.", "At Ca1, Ca2, Ca3, Ag1, Ag2 and Ag3, a coarser mesh of k-points may change the gradient by up to a quarter, or by 0.04 × 10²¹ V/m² where it is small.", "At Ca1 the asymmetry comes out as 0.00, and 43Ca's coupling and highest NQR line as 0.027 and 0.006 MHz. Only Vzz is given as a value, and it shows only that the gradient is near zero, since in a metal so small a one may be mostly the k-mesh's noise.", "The remaining notes are on the crystal's structure and ground state.", "Another structure of this formula, one from the Materials Project in space group P6_3/mmc, lies 14 meV per atom below the crystal."]}, "run_times": {"this_property": ["r²SCAN single point with electric field gradients (12 atoms, 882 k-points): 9 s on 16 vCPUs (AMD EPYC).", "r²SCAN single point with electric field gradients (12 atoms, 400 k-points): 42 s on 4 vCPUs (Intel Xeon).", "Together these used 5.2 vCPU-minutes."]}}